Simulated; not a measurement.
{"formula": "CaAlSiO4F", "space_group": "C2/c", "property": "dielectric response", "method": {"name": "r²SCAN perturbation theory, at 0 K", "program": "dft", "known_error": "In our tests against measurements, in r²SCAN, electronic permittivities of main-group and closed-shell compounds were typically 4% too high (65 crystals), and static ones under 20 were 4% off (85, mostly measured at room temperature)."}, "notes": ["The indices and the reflectance, at normal incidence, hold well below the gap and above the vibrations, and the polarisability is by Clausius and Mossotti's relation. A single permittivity is a mean over directions, and the single index and the reflectance follow from the mean electronic permittivity. The principal indices are listed lowest first, and the birefringence is their spread.", "Tensors have x along a and y in the plane of a and b, and a Born tensor is that of the atom at its site's listed position, with a row for each direction of the field. An element's sites are numbered in the structure's order.", "The listed frequencies are harmonic, at Γ and transverse, with each degenerate set given once. Stability away from Γ wasn't calculated.", "The remaining notes are on the crystal's structure and ground state.", "The gap in r²SCAN is typically 20 to 30% too narrow, by our tests."], "structure": {"cell": {"a": 6.445, "b": 8.502, "c": 6.922, "beta": 114.81}, "sites": [["Ca", "4e", 0, 0.3357, 0.25], ["Al", "4a", 0, 0, 0], ["Si", "4e", 0, 0.6855, 0.25], ["O", "8f", 0.0981, 0.2054, 0.6113], ["O", "8f", 0.1959, 0.4345, 0.9076], ["F", "4e", 0, 0.0677, 0.25]], "relaxed_in": "r²SCAN", "starting_structure": "a measured one from the Crystallography Open Database"}, "values": {"static_permittivity": 9.06, "electronic_permittivity": 2.78, "ionic_permittivity": 6.28, "refractive_index": 1.67, "principal_refractive_indices": [1.649, 1.667, 1.685], "birefringence": 0.036, "reflectance_below_the_gap": 0.063, "electronic_polarisability_Å3_per_formula_unit": 7.65, "static_permittivity_tensor": [[9.1, 0, -2.26], [0, 7.24, 0], [-2.26, 0, 10.8]], "electronic_permittivity_tensor": [[2.75, 0, 0.03], [0, 2.84, 0], [0.03, 0, 2.75]], "born_charges_e": [{"site": "Ca", "mean": 2.39, "tensor": [[2.4, 0, 0.11], [0, 2.52, 0], [0.05, 0, 2.26]]}, {"site": "Al", "mean": 3.12, "tensor": [[3.13, 0.25, 0.08], [0.16, 3.22, -0.04], [0.28, -0.11, 2.99]]}, {"site": "Si", "mean": 3.05, "tensor": [[2.95, 0, 0.01], [0, 3.21, 0], [-0.02, 0, 3.0]]}, {"site": "O1", "mean": -1.84, "tensor": [[-1.86, 0.3, 0.16], [0.29, -1.93, -0.31], [0.14, -0.32, -1.73]]}, {"site": "O2", "mean": -1.82, "tensor": [[-1.87, -0.29, -0.43], [-0.27, -1.93, -0.16], [-0.44, -0.18, -1.65]]}, {"site": "F", "mean": -1.24, "tensor": [[-1.03, 0, 0.35], [0, -1.22, 0], [0.29, 0, -1.49]]}], "infrared_active_frequencies_cm-1": [114, 210, 213, 254, 307, 313, 344, 370, 374, 390, 408, 412, 444, 475, 524, 533, 576, 587, 613, 614, 881, 892, 924, 943], "permittivity_that_each_adds": [2.28, 0.26, 0.01, 0.26, 0.04, 0.13, 0.17, 0.07, 0.32, 0.48, 0.21, 0.07, 0.79, 0.36, 0.0, 0.07, 0.0, 0.06, 0.15, 0.02, 0.09, 0.19, 0.14, 0.09], "other_optical_frequencies_cm-1": [91, 144, 171, 229, 253, 312, 316, 323, 339, 362, 365, 431, 468, 512, 574, 590, 591, 880, 883, 925, 979], "highest_polar_longitudinal_frequency_cm-1": 1034}, "ground_state": {"method": "r²SCAN", "program": "dft", "energy_above_hull_meV_per_atom": 0, "magnetic_order": "none"}, "notes_on_the_results": {"notes": ["Of the 6.28 that the ions add to the mean permittivity, 2.28 comes from the vibration at 114 cm⁻¹ (kinetic energy 72% Ca and 14% O) and 0.79 from that at 444 cm⁻¹ (49% Al and 44% O). The polar vibrations' mean frequency, weighted by what each adds and taken over inverse squares, is 176 cm⁻¹.", "The lowest optical vibration's kinetic energy is 76% Ca and 18% O, and the highest one's 62% O and 35% Si.", "The structure's symmetry forbids piezoelectricity."]}, "run_times": {"this_property": ["r²SCAN DFPT Γ-point phonons, permittivity and Born charges with their ground state (16 atoms, 63 k-points): 4.3 min on 16 vCPUs (Intel Xeon)."]}}